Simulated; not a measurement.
{"formula": "Cs3As5O9", "space_group": "P31m", "property": "spin–orbit splittings at the band edges", "method": {"name": "r²SCAN with spin–orbit coupling", "program": "dft", "known_error": "In our tests on 11 semiconductors with no atom heavier than tellurium, r²SCAN's split-off energies were typically 5% under the measured ones (in Carrier and Wei, arXiv:cond-mat/0403409), while its gaps are usually too narrow, and its spin splittings have had only one test against measurement (Sakano et al., arXiv:1205.3005)."}, "notes": ["The bands, and so the gap, were made self-consistent with spin–orbit coupling, with no atom moved.", "The remaining notes are on the crystal's structure and ground state.", "The gap in r²SCAN is typically 20 to 30% too narrow, by our tests."], "values": {"r²SCAN_gap_without_the_coupling_eV": 3.68, "r²SCAN_gap_with_the_coupling_eV": 3.67, "valence_top_at": "Γ", "conduction_bottom_at": "A", "valence_spin_splitting_meV": 0, "conduction_spin_splitting_meV": 0, "conduction_spin_splitting_coefficient_α_eV_Å": 0.12}, "structure": {"cell": {"a": 8.586, "c": 6.039}, "sites": [["Cs", "3c", 0.3703, 0, 0], ["As", "2b", "1/3", "2/3", 0.473], ["As", "3c", 0.7385, 0, 0.5046], ["O", "3c", 0.6822, 0, 0.2386], ["O", "6d", 0.1839, 0.7123, 0.629]], "relaxed_in": "r²SCAN", "starting_structure": "a measured one from the Crystallography Open Database"}, "ground_state": {"method": "r²SCAN", "program": "dft", "energy_above_hull_meV_per_atom": 0, "magnetic_order": "none"}, "notes_on_the_results": {"notes": ["Without the coupling, neither edge is a threefold level that lies clear of the other bands, so no split-off energy is given.", "Spins at the valence edge: the band's two branches lie within 1 meV of each other. At Γ the level is fourfold, or nearly, so no one linear coefficient describes it.", "Spins at the conduction edge: the band's two branches lie within 1 meV of each other. Near A they part by 2αk, with a linear coefficient α of 0.12 eV Å across [0 0 1] and next to nothing along it. The spins circle round the point at right angles to k, in Rashba's pattern. Their component along any one axis makes up at most 50% of their squared length, with each direction of k weighted by its splitting squared. Rashba's pattern makes up 100% of the spins' squared length, with the same weights."]}, "run_times": {"this_property": ["r²SCAN+SOC single point with band energies (17 atoms, 36 k-points, with a search for the band edges over many further k-points): 68 s on 16 vCPUs (AMD EPYC)."]}}